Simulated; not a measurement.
{"material": "amorphous SiO₂/largely crystalline HfO₂ with an oxide layer of 75% U and 25% Al", "family": "dipole layers between amorphous silica and largely crystalline hafnia", "design": {"dopant": "U", "codopant": "Al", "share": 25}, "added_cations_1e14_per_cm2": {"Al": 1.81, "U": 5.44}, "method": "Learned potentials made this structure. NEP89 quenched the two films, and PET-MAD relaxed them, and then, with every mass set to 25 u, melted the middle of the stack at 5000 K, held it at 3200 K for 4.5 ps, cooled it to 1400 K in 9 ps and then to 100 K, and relaxed it. r²SCAN at 500 eV (PAW, Γ point, dipole correction) then relaxed it for up to 12 steps, towards 0.12 eV/Å. Atoms tagged 0 stayed where the potentials put them, and those tagged 2 moved as one body. The undoped stacks' and crystalline oxides' values were calculated beforehand in the DFT code, with the same PAW files. A threshold shift is the vacuum step of a blank, which is the same stack with a layer of HfO₂, less this stack's.", "check_against_measurements": "This method missed its check: for six elements, differences between mean shifts were 0.32 V off, where 0.25 was allowed and predicting no change gives 0.44. That supports a large change's direction, and not its size. The other quantities are unchecked. Measured with Al alone, in other stacks: +40 mV for each 10¹⁴/cm² (Suarez-Segovia et al., IEEE Electron Device Letters), and +0.12 V for 0.56 nm of its oxide (Zheng et al., IEEE Transactions on Electron Devices, 2022). No measured shift was compared for U.", "limits": "There is no silicon channel, gate metal or fixed charge, and the layer was put at the interface by hand. The potentials have no explicit long-range electrostatics. PET-MAD's energies favour large dipoles more than r²SCAN's do, so it probably exaggerates differences between layers. The slab's free faces can set its gap. The melt's height is fixed by an assumed volume for each oxide, which the added thickness mostly repeats.", "note": "This is one small glass. Its step scatters from glass to glass by 0.6 to 1.2 V, depending on the layer, so only the mean of many is a prediction. A state's shares are as the DFT code divides it among the atoms, and another division would give other shares.", "zero_of_the_shifts": "The blank only adds HfO₂ to HfO₂, which should shift nothing, yet its vacuum step lies 0.26 ± 0.05 V from that of the stack with no layer, for an unknown cause. So the zero of these shifts is unsure by about that much, and those from the blank were mostly more negative than the measured ones. This layer's mean shift is negative from the blank and positive from the stack with no layer, so the calculation doesn't show which way it moves a threshold.", "threshold_shift_of_all_cells_V": {"mean": -0.113, "standard_error": 0.063, "cells": 118, "mean_from_the_stack_with_no_layer": 0.161}, "r2SCAN": {"vacuum_step_hafnia_less_silica_eV": -1.839, "slab_gap_eV": 2.083, "highest_filled_state_shares": {"O": 0.87, "Si": 0.01, "Hf": 0.02, "Al": 0.0, "U": 0.09}, "lowest_empty_state_shares": {"O": 0.11, "Si": 0.0, "Hf": 0.0, "Al": 0.0, "U": 0.89}, "threshold_shift_V": 0.871, "largest_force_left_eV_per_angstrom": 0.62, "dopants": {"Al": {"effective_coordination_number": 3.95, "oxygen_bond_angstrom": 1.779, "share_of_its_oxygens_on_Si": 0.57, "share_of_its_oxygens_on_Hf": 0.29}, "U": {"effective_coordination_number": 4.29, "oxygen_bond_angstrom": 2.01, "share_of_its_oxygens_on_Si": 0.27, "share_of_its_oxygens_on_Hf": 0.38}}, "Si_O_Si_bridges": 41, "oxygens_on_one_Si": 14, "O_O_bonds": 0}, "structure_from_the_learned_potentials": {"cell_angstrom": [10.5, 10.5, 30.0], "elements": "O O O Si O O Si O O Si Si Si O O Si Si O Si O Si O Si Si Si O O Si O Si O O O Si Si O O Si O O Si O O Si O O O O O O O O O O Si O Si Si O O Si O O O O O O O O Si O O O O Hf Hf O O O O O O O O Hf Hf O O Hf O O O Hf O O O O Hf Hf O O O O Hf O Hf O O O Hf O Hf Hf O O O O O Hf Hf Hf O O O Hf Hf O O Hf O Hf O O O Hf O Hf O O O O Hf O Hf O O O Al O O O O O O O O O U O U O O U U O O O U O O O Al O U", "tags": "01101111001111000100001000001101110101111011110100001100111001111000101021211221222121121211111111222211122221221211122112212211122222112112221111111111111111111111111111111", "positions_angstrom": [[9.99, 1.163, 5.343], [7.468, 1.04, 10.769], [8.787, 10.002, 15.111], [6.334, 0.602, 7.133], [10.429, 8.526, 9.319], [4.798, 2.084, 21.102], [8.003, 3.64, 13.85], [9.739, 9.229, 12.014], [8.33, 4.993, 7.835], [7.31, 4.896, 9.1], [0.442, 1.542, 9.089], [3.722, 7.555, 9.3], [8.012, 8.844, 10.18], [0.75, 2.792, 10.055], [10.016, 8.405, 7.724], [2.273, 7.023, 6.953], [2.165, 5.665, 6.055], [7.907, 7.35, 10.933], [5.89, 4.426, 8.419], [10.462, 2.546, 6.132], [2.137, 4.033, 8.124], [7.879, 7.685, 5.91], [3.889, 2.508, 11.402], [8.198, 4.75, 6.219], [9.816, 9.944, 7.223], [5.176, 10.099, 6.581], [4.969, 8.501, 6.803], [7.59, 0.715, 6.114], [7.073, 2.573, 11.054], [7.234, 6.278, 9.908], [8.616, 7.689, 7.347], [7.73, 3.623, 10.005], [0.378, 6.081, 11.486], [10.313, 9.644, 10.525], [2.608, 6.528, 8.478], [4.364, 7.369, 15.629], [9.007, 10.452, 5.898], [3.505, 0.998, 10.866], [3.116, 3.668, 10.55], [6.994, 10.144, 10.108], [9.293, 2.957, 14.582], [3.49, 7.952, 6.358], [5.706, 8.727, 12.472], [0.506, 0.304, 14.164], [9.88, 0.551, 9.829], [1.327, 10.01, 11.173], [8.546, 9.016, 5.146], [0.303, 4.956, 12.645], [6.987, 0.029, 8.498], [0.841, 7.789, 7.002], [8.214, 6.169, 5.376], [1.482, 3.083, 5.771], [4.053, 6.668, 10.567], [8.971, 3.989, 17.762], [6.249, 7.796, 6.065], [5.566, 3.624, 7.02], [1.778, 4.009, 9.708], [6.565, 3.568, 14.612], [1.811, 0.668, 8.888], [2.477, 4.132, 6.539], [10.492, 2.224, 7.715], [7.775, 2.97, 12.435], [5.773, 9.665, 11.088], [3.069, 9.004, 9.669], [10.246, 5.639, 20.738], [5.664, 2.043, 7.333], [4.088, 3.887, 6.392], [4.992, 8.235, 8.392], [2.546, 10.43, 10.147], [6.736, 4.058, 5.972], [0.987, 5.35, 10.177], [9.41, 3.754, 5.789], [3.595, 0.418, 22.84], [9.103, 0.376, 20.626], [2.182, 5.675, 23.325], [9.496, 5.01, 16.628], [4.891, 5.652, 20.996], [8.803, 2.176, 24.805], [8.805, 9.172, 24.806], [2.393, 5.648, 21.136], [1.067, 0.425, 23.04], [6.318, 3.926, 23.04], [0.745, 9.176, 24.852], [6.304, 5.809, 19.512], [10.099, 0.424, 24.432], [5.272, 1.805, 17.822], [4.295, 0.65, 15.477], [2.183, 9.175, 23.326], [5.307, 7.757, 19.77], [8.804, 5.676, 24.807], [10.301, 9.165, 20.552], [9.042, 4.046, 20.744], [7.667, 2.238, 21.107], [8.143, 2.718, 17.23], [7.674, 5.665, 21.216], [3.432, 5.529, 13.366], [3.664, 7.316, 20.786], [6.231, 1.858, 19.708], [8.846, 7.419, 22.848], [3.553, 9.172, 24.798], [8.847, 0.42, 22.849], [0.745, 2.176, 24.853], [3.768, 5.656, 16.536], [0.102, 7.133, 14.401], [1.288, 5.714, 19.198], [6.319, 0.427, 23.04], [3.594, 3.922, 22.842], [1.066, 3.925, 23.037], [4.847, 7.425, 24.427], [2.447, 7.387, 19.237], [7.435, 9.176, 23.333], [2.181, 2.176, 23.325], [7.691, 0.4, 19.136], [5.993, 2.175, 24.853], [5.615, 3.797, 19.564], [8.027, 4.623, 18.953], [4.123, 3.877, 15.623], [4.846, 0.424, 24.426], [10.099, 3.924, 24.431], [1.099, 2.207, 19.509], [2.318, 2.16, 21.214], [1.068, 7.424, 23.039], [6.32, 7.426, 23.042], [3.869, 3.9, 20.73], [4.847, 3.924, 24.426], [5.993, 5.674, 24.854], [6.899, 7.6, 12.179], [6.572, 9.134, 18.998], [0.052, 9.564, 16.997], [7.433, 2.176, 23.332], [3.552, 2.173, 24.796], [3.554, 5.676, 24.797], [0.746, 5.674, 24.852], [10.099, 7.424, 24.431], [10.173, 2.282, 20.95], [9.137, 7.467, 20.56], [3.596, 7.42, 22.84], [2.386, 0.623, 19.132], [7.788, 9.165, 21.134], [8.844, 3.923, 22.849], [7.434, 5.676, 23.334], [5.993, 9.177, 24.853], [3.545, 0.468, 20.75], [1.99, 5.694, 17.282], [10.37, 0.647, 19.033], [5.818, 9.231, 17.166], [3.192, 3.966, 14.019], [2.434, 3.851, 19.267], [1.497, 7.205, 11.988], [3.562, 2.652, 12.964], [9.386, 6.72, 11.254], [10.287, 3.772, 18.801], [5.163, 5.696, 17.832], [5.259, 10.466, 19.876], [2.658, 9.16, 17.288], [10.476, 7.314, 18.843], [1.17, 9.182, 18.538], [0.301, 1.961, 16.664], [4.452, 9.287, 15.553], [7.732, 7.419, 19.1], [4.199, 8.199, 12.667], [5.83, 2.418, 16.102], [10.375, 5.058, 14.68], [5.472, 2.716, 11.11], [7.06, 1.136, 15.576], [5.911, 9.423, 13.929], [9.58, 0.887, 15.896], [2.725, 9.161, 21.199], [2.345, 8.927, 14.459], [1.594, 4.131, 14.86], [3.343, 6.767, 12.178], [8.442, 5.212, 13.92], [0.719, 8.992, 13.498]]}, "structure_after_r2SCAN": {"cell_angstrom": [10.5, 10.5, 30.0], "elements": "O O O Si O O Si O O Si Si Si O O Si Si O Si O Si O Si Si Si O O Si O Si O O O Si Si O O Si O O Si O O Si O O O O O O O O O O Si O Si Si O O Si O O O O O O O O Si O O O O Hf Hf O O O O O O O O Hf Hf O O Hf O O O Hf O O O O Hf Hf O O O O Hf O Hf O O O Hf O Hf Hf O O O O O Hf Hf Hf O O O Hf Hf O O Hf O Hf O O O Hf O Hf O O O O Hf O Hf O O O Al O O O O O O O O O U O U O O U U O O O U O O O Al O U", "tags": "01101111001111000100001000001101110101111011110100001100111001111000101021211221222121121211111111222211122221221211122112212211122222112112221111111111111111111111111111111", "positions_angstrom": [[9.99, 1.163, 5.343], [7.478, 1.008, 10.79], [8.757, 10.492, 14.663], [6.334, 0.602, 7.133], [10.429, 8.542, 9.32], [4.441, 2.208, 20.535], [7.948, 3.819, 13.711], [9.656, 9.326, 11.972], [8.33, 4.993, 7.835], [7.31, 4.896, 9.1], [0.433, 1.554, 9.084], [3.709, 7.569, 9.304], [7.995, 8.824, 10.118], [0.736, 2.802, 10.063], [10.016, 8.405, 7.724], [2.273, 7.023, 6.953], [2.165, 5.665, 6.055], [7.917, 7.356, 10.878], [5.89, 4.426, 8.419], [10.462, 2.546, 6.132], [2.137, 4.033, 8.124], [7.879, 7.685, 5.91], [3.938, 2.527, 11.239], [8.198, 4.75, 6.219], [9.816, 9.944, 7.223], [5.176, 10.099, 6.581], [4.969, 8.501, 6.803], [7.59, 0.715, 6.114], [7.07, 2.554, 10.964], [7.211, 6.263, 9.913], [8.616, 7.689, 7.347], [7.794, 3.617, 9.979], [0.42, 6.224, 11.362], [10.316, 9.677, 10.512], [2.608, 6.528, 8.478], [4.365, 7.498, 15.321], [9.007, 10.452, 5.898], [3.491, 1.014, 10.829], [3.07, 3.726, 10.556], [7.009, 10.136, 10.07], [9.239, 3.059, 14.409], [3.49, 7.952, 6.358], [5.759, 8.739, 12.354], [0.581, 0.633, 13.909], [9.861, 0.567, 9.798], [1.306, 10.049, 11.156], [8.546, 9.016, 5.146], [0.489, 5.118, 12.566], [6.987, 0.029, 8.498], [0.841, 7.789, 7.002], [8.214, 6.169, 5.376], [1.482, 3.083, 5.771], [4.023, 6.743, 10.632], [8.637, 4.069, 17.257], [6.249, 7.796, 6.065], [5.566, 3.624, 7.02], [1.734, 4.029, 9.68], [6.603, 4.086, 14.602], [1.802, 0.688, 8.864], [2.477, 4.132, 6.539], [10.492, 2.224, 7.715], [7.533, 2.979, 12.436], [5.74, 9.633, 10.974], [3.058, 9.025, 9.646], [9.898, 5.794, 20.077], [5.664, 2.043, 7.333], [4.088, 3.887, 6.392], [4.992, 8.235, 8.392], [2.517, 10.442, 10.124], [6.736, 4.058, 5.972], [0.94, 5.385, 10.085], [9.41, 3.754, 5.789], [3.248, 0.532, 22.226], [8.786, 0.48, 20.029], [1.836, 5.789, 22.711], [9.124, 5.156, 16.181], [4.525, 5.768, 20.444], [8.457, 2.29, 24.191], [8.459, 9.286, 24.192], [2.02, 5.735, 20.505], [0.721, 0.539, 22.426], [5.972, 4.04, 22.426], [0.399, 9.29, 24.238], [5.912, 5.918, 18.946], [9.753, 0.538, 23.818], [5.035, 1.989, 17.291], [4.125, 0.762, 14.958], [1.837, 9.288, 22.712], [4.968, 7.879, 19.229], [8.458, 5.79, 24.193], [9.973, 9.286, 20.016], [8.694, 4.145, 20.158], [7.346, 2.404, 20.536], [8.062, 2.638, 16.777], [7.348, 5.771, 20.613], [3.188, 5.721, 13.576], [3.3, 7.409, 20.171], [5.875, 1.987, 19.161], [8.5, 7.533, 22.234], [3.207, 9.286, 24.184], [8.501, 0.534, 22.235], [0.398, 2.29, 24.239], [3.419, 5.815, 15.93], [-0.009, 7.315, 14.226], [0.916, 5.778, 18.572], [5.973, 0.541, 22.426], [3.247, 4.036, 22.228], [0.719, 4.039, 22.423], [4.5, 7.539, 23.813], [2.148, 7.369, 18.548], [7.088, 9.29, 22.719], [1.835, 2.29, 22.711], [7.365, 0.544, 18.614], [5.646, 2.289, 24.239], [5.248, 3.921, 19.03], [7.607, 4.643, 18.381], [3.913, 3.905, 15.351], [4.5, 0.538, 23.812], [9.753, 4.038, 23.817], [0.777, 2.298, 18.748], [1.97, 2.296, 20.55], [0.722, 7.538, 22.425], [5.974, 7.54, 22.428], [3.494, 4.014, 20.122], [4.5, 4.038, 23.812], [5.647, 5.788, 24.24], [6.918, 7.596, 12.138], [6.277, 9.255, 18.551], [0.115, 9.695, 16.107], [7.087, 2.29, 22.718], [3.205, 2.287, 24.182], [3.207, 5.79, 24.183], [0.4, 5.788, 24.238], [9.752, 7.538, 23.817], [9.837, 2.325, 20.197], [8.789, 7.582, 19.995], [3.249, 7.534, 22.226], [2.034, 0.7, 18.528], [7.432, 9.269, 20.527], [8.498, 4.037, 22.235], [7.088, 5.79, 22.72], [5.647, 9.291, 24.239], [3.198, 0.593, 20.163], [1.472, 5.804, 16.447], [10.011, 0.597, 18.27], [5.657, 9.488, 16.695], [3.007, 3.962, 13.761], [2.07, 3.984, 18.59], [1.504, 7.342, 11.844], [3.802, 2.759, 12.836], [9.401, 6.765, 11.181], [9.958, 3.966, 18.276], [4.623, 5.83, 17.404], [4.92, 10.594, 19.329], [2.471, 9.25, 16.934], [10.187, 7.546, 18.2], [0.93, 9.267, 18.026], [0.46, 2.22, 16.533], [4.349, 9.383, 15.083], [7.41, 7.498, 18.531], [4.248, 8.254, 12.724], [5.553, 2.496, 15.501], [10.45, 5.168, 14.528], [5.473, 2.707, 10.791], [6.769, 1.452, 14.696], [6.012, 9.541, 13.739], [9.665, 1.199, 15.651], [2.347, 9.258, 20.515], [2.248, 9.014, 14.242], [1.39, 3.805, 14.489], [3.226, 6.92, 12.207], [8.626, 5.289, 13.522], [0.394, 9.224, 13.71]]}, "run_times": ["melt and quench of 2 cells with the learned potential PET-MAD, 64 runs (173 atoms): 2,999 to 6,741 s each on 4 vCPUs (AMD EPYC, Intel Xeon).", "r²SCAN relaxation, 126 runs (173 atoms): 633 to 6,068 s each on 16 vCPUs (AMD EPYC, Intel Xeon).", "HSE06 single point, 4 runs (173 atoms): 687 to 966 s each on 16 vCPUs (AMD EPYC, Intel Xeon)."]}